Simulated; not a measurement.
{"formula": "Hf4Fe4Si7", "space_group": "I4/mmm", "property": "magnetic moments under pressure", "method": {"name": "r²SCAN, from cells of slightly less and more volume with the shape and atoms relaxed, at 0 K", "program": "dft", "known_error": "In our tests of r²SCAN on three strongly magnetic metals, the net moment's fall with pressure was within 12% of the measured one in two of them, but three times too small in YFe₂, and in 29 crystals whose d ln m/d ln V was 1 or more, another meta-GGA found no magnetic order in half, and typically differed by a factor of two in the rest."}, "notes": ["The values leave out spin–orbit coupling.", "The remaining notes are on the crystal's structure and ground state.", "r²SCAN can give a metal moments that are too large, or that the real one lacks, and can choose the wrong order."], "values": {"log_moment_slope_with_log_volume": 2.82, "hydrostatic_bulk_modulus_GPa": 169}, "structure": {"cell": {"a": 13.011, "c": 4.953}, "sites": [["Hf", "8h", 0.3633, 0.3633, 0], ["Hf", "8i", 0.1961, 0, 0], ["Fe", "16k", 0.1483, 0.6483, 0.25], ["Si", "4e", 0, 0, 0.2493], ["Si", "8h", 0.2092, 0.2092, 0], ["Si", "8i", 0.4093, 0, 0], ["Si", "8j", 0.2024, 0.5, 0]], "relaxed_in": "r²SCAN", "starting_structure": "a calculated one from the Materials Cloud three-dimensional crystals database, as copied in the data set Massive Atomic Diversity"}, "ground_state": {"method": "r²SCAN", "program": "dft", "energy_above_hull_meV_per_atom": 0, "magnetic_order": "antiferromagnetic"}, "notes_on_the_results": {"notes": ["With 2% less and more volume (steps of 0.02 in ln V), and the shape and atoms relaxed, in the same magnetic order, the pressure changes by +3.56 and −3.20 GPa, which is a bulk modulus of 169 GPa. Each 1% of volume changes a by 0.33% and c by 0.35%.", "The integral of the spin density's size, which is 0.53 μB per atom, changes by −5.45% when squeezed and by +5.81% when stretched, so d ln m/d ln V is 2.82."]}, "run_times": {"this_property": ["r²SCAN relaxation in a fixed cell, 5 runs (60 atoms, 108 k-points, spin-polarised): from 2.5 min (2 steps) to 3.9 min (3 steps) on 16 vCPUs (AMD EPYC), summing to 16 min."]}}